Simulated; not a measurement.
{"formula": "Sr4Pd4O11", "space_group": "Pm", "property": "relaxed structure and formation energy", "method": {"name": "r²SCAN", "program": "dft", "known_error": "On oxides and halides in our tests, it missed measured formation enthalpies by 0.07 eV per atom and volumes by 1% on average. Its competing phases and elements may have used any of our builds. Put on one zero, their energies agreed within 0.13 meV per atom in nine of ten, but about one magnetic run in fifty ended in another state."}, "notes": ["A learned potential took the relaxation's first steps, and DFT finished it. No distortion of lower symmetry was looked for, except any that an order of spins or orbitals brings, so the crystal may be unstable against one.", "The hull is built from a list of measured and predicted phases of these elements, in the same method. Most of those were relaxed by a learned potential and then loosely by DFT, which in a few left the potential's cell as it was.", "In our tests the cohesive energies of 22 transition metals missed by 0.4 eV per atom on average, and a compound carries its elements' errors in proportion.", "A label such as Sr1 counts that element's sites, in the structure's order.", "The formation energy is relative to fcc Sr (ferromagnetic in r²SCAN, unlike the real metal; the moments lower that metal by about 8 meV per Sr atom), fcc Pd (ferromagnetic in r²SCAN, unlike the real metal; the moments lower that metal by about 10 meV per Pd atom) and O₂ molecules.", "Our list of phases has no other structure of this formula, so none was compared."], "caution": "Some of these results are doubtful; see the notes after them.", "structure": {"cell": {"a": 5.531, "b": 7.998, "c": 5.599, "beta": 90.17}, "sites": [["Sr", "1a", 0, 0, 0], ["Sr", "1a", 0.4767, 0, 0.5019], ["Sr", "1b", -0.0009, 0.5, 0.9161], ["Sr", "1b", 0.5148, 0.5, 0.408], ["Pd", "2c", 0.4968, 0.2526, 0.9567], ["Pd", "2c", 0.9938, 0.2527, 0.4589], ["O", "1a", 0.5376, 0, 0.9615], ["O", "1a", 0.9166, 0, 0.4513], ["O", "1b", 0.0797, 0.5, 0.4671], ["O", "2c", 0.1934, 0.2228, 0.7591], ["O", "2c", 0.2945, 0.2249, 0.2581], ["O", "2c", 0.7022, 0.301, 0.6733], ["O", "2c", 0.7871, 0.2984, 0.1639]], "relaxed_in": "r²SCAN", "before_relaxation": {"source": "a calculated one from the Open Quantum Materials Database", "space_group": "Pm", "cell": {"a": 5.549, "b": 7.994, "c": 5.641, "beta": 90.16}, "sites": [["Sr", "1a", 0, 0, 0], ["Sr", "1a", 0.4754, 0, 0.5037], ["Sr", "1b", 0.0008, 0.5, 0.9083], ["Sr", "1b", 0.5163, 0.5, 0.4001], ["Pd", "2c", 0.4964, 0.2535, 0.953], ["Pd", "2c", 0.9932, 0.2524, 0.455], ["O", "1a", 0.5469, 0, 0.9535], ["O", "1a", 0.9085, 0, 0.4419], ["O", "1b", 0.0867, 0.5, 0.4649], ["O", "2c", 0.1905, 0.2199, 0.758], ["O", "2c", 0.2988, 0.2227, 0.2568], ["O", "2c", 0.7004, 0.3056, 0.6693], ["O", "2c", 0.7894, 0.3022, 0.1577]]}}, "values": {"formation_energy_eV_per_atom": -1.6, "energy_above_hull_meV_per_atom": 93, "cohesive_energy_eV_per_atom": 4.49, "band_gap_eV": 0.25, "gap_is_direct": false, "least_direct_gap_eV": 0.36, "density_g_per_cm3": 6.38, "volume_Å3_per_atom": 13.04, "magnetic_order": "none", "dimensions_of_bonding": 3, "is_polar": true, "nearest_neighbours_Å": {"Pd–O": 1.99, "Sr–O": 2.41}, "neighbours": {"Sr1 and Sr2": "10 O at 2.45 to 3.11 Å [2 more O at 3.44 to 3.50 Å]", "Sr3": "8 O (7 at 2.43 to 2.66 and 1 at 3.12 Å) [2 more O at 3.34 Å]", "Sr4": "7 O at 2.41 to 2.65 Å [1 more O at 3.14 Å]", "Pd1": "5 O at 1.99 to 2.04 Å [PdO₅ square pyramid]", "Pd2": "6 O at 2.02 to 2.07 Å [PdO₆ octahedron, angles 86 to 93°]", "O1, O2 and O3": "2 Pd at 2.03 to 2.07 Å (153 to 167° apart) and 4 Sr (2 at 2.43 to 2.59 and 2 at 2.98 to 3.14 Å)", "O4, O5, O6 and O7": "2 Pd at 1.99 to 2.05 Å (152 to 154° apart) and 3 Sr at 2.41 to 2.87 Å"}, "shortest_distances_of_other_pairs_Å": {"Sr–Pd": 3.21, "Sr–Sr": 3.84, "Pd–Pd": 3.92}, "lowest_mixture_of_other_formulas": [{"formula": "Sr2Pd3O8", "space_group": "C2/m", "share_of_atoms": 0.494, "formation_energy_eV_per_atom": -1.389, "structure_is_from": "Alexandria"}, {"formula": "Sr3Pd2O6", "space_group": "C2/c", "share_of_atoms": 0.482, "formation_energy_eV_per_atom": -2.022, "structure_is_by_analogy": true}, {"formula": "SrPd3O4", "space_group": "Pm-3n", "share_of_atoms": 0.023, "formation_energy_eV_per_atom": -1.309, "structure_is_from": "the Materials Project"}], "energy_above_that_mixture_meV_per_atom": 93}, "notes_on_the_results": {"notes": ["With a gap as narrow as this crystal's, r²SCAN can put the wrong valley lowest, as it does in Ge.", "Through their 10 O, Sr1 and Sr2 each share faces with 2 Sr and 4 Pd, edges with 4 Sr and 4 Pd, and corners with 8 Sr. Through its 8 O, Sr3 shares faces with 2 Pd, edges with 4 Sr and 4 Pd, and corners with 8 Sr and 2 Pd. Through its 7 O, Sr4 shares edges with 4 Sr and 6 Pd, and corners with 6 Sr and 2 Pd. Through its 5 O, Pd1 shares faces with 2 Sr, edges with 4 Sr, and corners with 2 Sr and 5 Pd (Pd–O–Pd 152 to 167°). Through its 6 O, Pd2 shares faces with 3 Sr, edges with 5 Sr, and corners with 6 Pd (Pd–O–Pd 152 to 156°).", "No moments survive from a start with parallel spins.", "The band gap is indirect, from the zone-boundary point k = (0, 0.5, 0) to a point near k = (0.33, 0, −0.5). The least direct gap lies at the zone-boundary point k = (0.5, 0, −0.5). Here k is in the reciprocal axes of the conventional cell.", "In r²SCAN, a gap as narrow as this crystal's is often half the real one, or less."]}, "run_times": {"relaxation_and_ground_state": ["The learned potential PET-MAD, first guess at the structure, which DFT may not use (19 atoms): 15 s on 4 vCPUs (Intel Xeon).", "r²SCAN single point, 2 runs (19 atoms): 20 s (72 k-points, light settings) and 29 s (36 k-points, spin-polarised) on 4 vCPUs (AMD EPYC).", "r²SCAN single point, 3 runs (19 atoms): from 9 s (150 k-points) to 19 s (192 k-points) on 16 vCPUs (AMD EPYC), summing to 41 s.", "r²SCAN relaxation (19 atoms, 72 k-points, 6 steps): 19 s on 16 vCPUs (AMD EPYC).", "r²SCAN single point with band energies, 2 runs (19 atoms, 96 k-points): 13 s (bands at 41 k-points) and 18 s (bands at 170 k-points) on 16 vCPUs (AMD EPYC).", "r²SCAN single point with band energies (19 atoms, 96 k-points, bands at 10 k-points): 28 s on 4 vCPUs (AMD EPYC).", "Together these used 30 vCPU-minutes."]}}